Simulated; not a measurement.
{"title": "First ligand exchange, on AlN(10-10), with one NH₂ on each top Al and one H on each top N: TiCl₄ binds at N–H and loses Cl as HCl", "sort": "first ligand exchange", "process": "Steps of this sort occur in a precursor's half-cycle of atomic layer deposition. These molecules and this surface are one of many combinations that were calculated for comparison, and need not be a working process.", "equation": "N–H* + TiCl₄ → N–TiCl₃* + HCl", "notation": "A star marks what is bound to the surface.", "surface": "AlN(10-10), with one NH₂ on each top Al and one H on each top N", "molecules": ["TiCl₄, titanium tetrachloride", "HCl, hydrogen chloride"], "series": [{"series": "on several surfaces: TiCl₄ binds at X–H and loses Cl as HCl", "what_changes": "the surface", "here": "AlN(10-10), with one NH₂ on each top Al and one H on each top N"}, {"series": "on AlN(10-10), with one NH₂ on each top Al and one H on each top N: MCl₄ binds at N–H and loses Cl as HCl", "what_changes": "the central atom M", "here": "Ti"}, {"series": "on AlN(10-10), with one NH₂ on each top Al and one H on each top N: TiL₄ binds at N–H and loses L as HL", "what_changes": "the ligand L", "here": "Cl"}], "method": {"slab": "The slab was cut from the bulk crystal, with 4 bilayers and the same ending on its back. That and the lowest 2 bilayers are held. The best arrangements from annealing with the learned potential PET-MAD-S were at most 0.01 eV lower in DFT. The cell has r²SCAN+rVV10's own lattice constants. For this record DFT relaxed all but the 72 held atoms of the slab's 144 (Al₄₈N₆₀H₃₆), in a periodic cell of 10.56 by 9.95 Å at 118° (0.93 nm²) that is 30 Å high.", "dft": "Plane-wave PAW DFT in our DFT code, with a cutoff of 510 eV (around which the plane waves fade out), the Γ point alone, Gaussian smearing of 0.01 eV and a dipole correction. Each gas is one molecule in a box, at the same cutoff. Structures were converged on r²SCAN+rVV10's own forces, to 0.03 eV/Å unless a doubt says otherwise, by our optimiser, in which a learned potential only chooses the next point. Each energy is then a single point with a search for lower electronic states, magnetic ones included. The values in HSE06-D3(BJ), rev-vdW-DF2, RPBE and ωB97M-V are such single points on r²SCAN+rVV10's structures, and not those methods' own minima or saddles. RPBE has no dispersion term, so can put a state that dispersion binds, as it does a large adsorbed molecule, far too high.", "search": "Paths were searched with the potential PET-MAD (PET-MAD-S 1.6, learned from r²SCAN without spin), with D3(BJ) added. From 30 choices of reacting atoms it relaxed 205 poses with the bonds half made, tried to climb from 32 of them to saddles, and drove the bonds from 20 other starts, and found 30 paths, repeats included. The choices were of these sorts: at an NH₂ bonded to one Al, with that group's own hydrogen; at an NH₂ bonded to one Al, with the proton brought to an NH₂ bonded to one Al; at an NH bonded to three Al, with that group's own hydrogen; at an NH bonded to three Al, with the proton brought to an NH₂ bonded to one Al; at an NH₂ bonded to one Al, with the proton of a neighbour, an NH bonded to three Al; at an NH₂ bonded to one Al, with the proton of a neighbour, an NH₂ bonded to one Al; at an NH bonded to three Al, with the proton of a neighbour, an NH₂ bonded to one Al; at an NH bonded to three Al, with the proton of a neighbour, an NH bonded to three Al; and 4 more. A second learned potential made 162 further searches for saddles and relaxed 200 poses of the adsorbed gas. 8 of the lowest paths were then tried in DFT. The record gives one that runs downhill from the gas if there is one, and otherwise the lowest, preferring those without side reactions. Each saddle has a negative curvature in DFT, and was followed down on both sides. A lower path, or another reaction altogether, may exist. Any barrier between the gas and the path's start wasn't searched for in DFT.", "zero_point_terms": "They are harmonic, from the vibrations of 13 atoms at and around the reacting bonds, with all the others held. Each is for r²SCAN+rVV10's own states, and needn't suit a method whose value is between others. ", "warnings": "The optimiser's points go through the program's interface for dynamics, which can warn of a trajectory's energy whenever the search jumps to an unrelated structure. A real change of electronic state at a given structure shows against its single point, and is then listed as a doubt."}, "known_errors": ["This sort of step missed our check against measurements. Against 4 measured apparent activation energies, of silanes with silica's OH and of water with Al–CH₃, with zero-point terms added, r²SCAN+rVV10 was off by 0.27 eV on average (31% of their mean size), and too low in 2. On the same structures the error was 0.26 eV (30%) in HSE06-D3(BJ), 0.28 eV (33%) in rev-vdW-DF2, 0.48 eV (56%) in RPBE. Of 5 differences over 0.3 eV between those cases, r²SCAN+rVV10 had the right sign in 3, and was off by 0.45 eV (55%) on average. One reference was measured in supercritical CO₂, and one is our slope through two measured rates. No barrier of a metal precursor, or on a nitride, was checked. As a rough test of energies, one molecule's ligand exchanges in r²SCAN+rVV10 released this share of a whole cycle's measured heat, which includes the film's condensation: 72% for Al₂O₃.", "In 97 random steps of this kind, searched with one potential, a second search with twice the tries found a path more than 0.1 eV lower, or one with no barrier, in 16, where barriers averaged 0.9 eV. Three slower ones hadn't ended, and neither search can find a mechanism that wasn't among its routes.", "On our structures, mostly of non-metals, VASP's single points repeated 133 of r²SCAN+rVV10's barriers to 0.008 eV on average (1% of their mean size), and 159 reaction energies to 0.012 eV (1%). A finer k-mesh moved such values by under 0.01 eV on average (under 1%), and by 0.17 eV at most.", "Energies are electronic ones, extrapolated to no smearing, with no zero-point, thermal or entropy terms and no spin–orbit coupling. They hold for this slab and coverage, and the slab's size wasn't varied for this case."], "doubts": ["Some of these results are doubtful; see the notes after them."], "reacting_bonds": {"site_and_mechanism": "at an NH₂ bonded to one Al, with the proton brought to an NH₂ bonded to one Al (as the search began, since a pair that it drew together doesn't meet on the path)", "bonds_to_form": ["Ti145–N103"], "bonds_to_break": ["N103–H105", "Ti145–Cl146"], "pairs_that_the_search_drew_together": ["H105–Cl146", "H105–N109"]}, "outcome": "Two saddles were found on the path. The path's largest rise is from the path's end to the products apart.", "values": [{"quantity": "barrier", "definition": "The energy of saddle 1 less that of the path's start. It's the path's largest rise from a minimum to a later saddle.", "eV": {"r²SCAN+rVV10": 0.56, "HSE06-D3(BJ)": 0.56, "rev-vdW-DF2": 0.52, "RPBE": 0.54, "ωB97M-V": 0.71}, "agreement": "The slab's 4 methods with dispersion span 0.19 eV, or 34% of r²SCAN+rVV10's value.", "zero_point_term_to_add_eV": {"r²SCAN+rVV10": -0.1}}, {"quantity": "saddle's energy from the gas", "definition": "The energy of saddle 1 less that of the reactants apart. It's negative where the saddle lies below the gas's level.", "eV": {"r²SCAN+rVV10": -1.1, "HSE06-D3(BJ)": -1.34, "rev-vdW-DF2": -0.82, "RPBE": 0.57, "ωB97M-V": -1.04}, "agreement": "The slab's 4 methods with dispersion agree on the sign, and span 0.52 eV, or 47% of r²SCAN+rVV10's value. RPBE, without dispersion, has the opposite sign to r²SCAN+rVV10.", "zero_point_term_to_add_eV": {"r²SCAN+rVV10": -0.06}}, {"quantity": "reverse barrier", "definition": "The energy of saddle 1 less that of the path's end. It's the largest such rise on the way back from the path's end.", "eV": {"r²SCAN+rVV10": 1.13, "HSE06-D3(BJ)": 1.28, "rev-vdW-DF2": 1.11, "RPBE": 0.87, "ωB97M-V": 1.28}, "agreement": "The slab's 4 methods with dispersion span 0.17 eV, or 15% of r²SCAN+rVV10's value.", "zero_point_term_to_add_eV": {"r²SCAN+rVV10": -0.09}}, {"quantity": "largest rise", "definition": "Each method's own largest rise from one state to a later one, between the reactants and the products, among the states that it calculated. In r²SCAN+rVV10 it's from the path's end to the products apart.", "eV": {"HSE06-D3(BJ)": 1.63, "rev-vdW-DF2": 1.49, "RPBE": 0.77, "ωB97M-V": 1.48}, "zero_point_term_to_add_eV": {"r²SCAN+rVV10": -0.14}}, {"quantity": "adsorption energy", "definition": "The energy of the path's start less that of the reactants apart. It's negative where the gas binds, before it reacts. Only places near the reacting sites were searched.", "eV": {"HSE06-D3(BJ)": -1.9, "rev-vdW-DF2": -1.34, "RPBE": 0.03, "ωB97M-V": -1.75}, "zero_point_term_to_add_eV": {"r²SCAN+rVV10": 0.04}}, {"quantity": "reaction energy", "definition": "The energy of the products apart less that of the reactants apart. It's negative where the step releases energy. The surface after was relaxed from this path's end, and may not be in its lowest form.", "eV": {"r²SCAN+rVV10": -0.58, "HSE06-D3(BJ)": -0.99, "rev-vdW-DF2": -0.44, "RPBE": 0.47, "ωB97M-V": -0.83}, "agreement": "The slab's 4 methods with dispersion agree on the sign, and span 0.55 eV, or 95% of r²SCAN+rVV10's value. RPBE, without dispersion, has the opposite sign to r²SCAN+rVV10.", "zero_point_term_to_add_eV": {"r²SCAN+rVV10": -0.1}}, {"quantity": "reaction energy before anything leaves", "definition": "The energy of the path's end less that of the reactants apart. At the path's end the acid is a salt, with its proton on N109, 2.2 Å from the halide.", "eV": {"r²SCAN+rVV10": -2.23, "HSE06-D3(BJ)": -2.62, "rev-vdW-DF2": -1.93, "RPBE": -0.3, "ωB97M-V": -2.32}, "agreement": "The slab's 4 methods with dispersion agree on the sign, and span 0.69 eV, or 31% of r²SCAN+rVV10's value. RPBE, without dispersion, has the same sign as r²SCAN+rVV10.", "zero_point_term_to_add_eV": {"r²SCAN+rVV10": 0.04}}, {"quantity": "desorption energy of what leaves", "definition": "The energy of the products apart less that of the path's end. It includes the surface's relaxation afterwards, and no barrier to it was searched for. At the path's end the acid is a salt, with its proton on N109, 2.2 Å from the halide.", "eV": {"HSE06-D3(BJ)": 1.63, "rev-vdW-DF2": 1.49, "RPBE": 0.77, "ωB97M-V": 1.48}, "zero_point_term_to_add_eV": {"r²SCAN+rVV10": -0.14}}], "notes": ["A separate search over sites and conformers found no product of this equation alone that lies more than 0.05 eV below this path's."], "states": {"about": "All of these are r²SCAN+rVV10's, unless a key names another method. An atom's number is its place in the cell, and a bonded neighbour is any atom within about 1.3 times the sum of the covalent radii, which at a saddle can be a mere contact. Energies count from the surface before the step, with any arriving gas far away. An imaginary wavenumber is from DFT's curvature along a direction that the optimiser's model gave, so its size is a lower limit. Stiff vibrations are the harmonic ones above 1300 cm⁻¹, of the atoms around the reacting bonds alone. A slab's gap and edges are those of the whole thin slab at its k-points, surface states and underside included, so they aren't the material's own. Where a molecule has no bound empty level, its LUMO is a state of its box. The dipole is the whole cell's, and is positive where its positive end is on top.", "in_order": [{"state": "the surface before the step", "is": "a minimum", "lengths_Å": {"N103–H105": 1.01, "H105–N109": 3.62}, "stiff_vibrations_per_cm": [1570, 1587, 3472, 3483, 3580, 3585], "bonded_neighbours_Å": {"N103": "H105 1.01, H104 1.01, Al87 1.83", "H105": "N103 1.01", "N109": "H111 1.01, H110 1.01, Al89 1.83"}, "bader_charges_e": {"N103": -1.55, "H105": 0.35, "N109": -1.55}, "gap_eV": {"r²SCAN+rVV10": 4.15, "HSE06-D3(BJ)": 4.92}, "band_edges_from_the_vacuum_eV": {"r²SCAN+rVV10": {"highest_filled": -5.27, "lowest_empty": -1.12}, "HSE06-D3(BJ)": {"highest_filled": -5.92, "lowest_empty": -1.0}}, "dipole_e_Å": 0.0}, {"state": "the arriving gas", "is": "a molecule of TiCl₄", "lengths_Å": {"Ti145–Cl146": 2.17}, "bonded_neighbours_Å": {"Ti145": "Cl149 2.17, Cl147 2.17, Cl148 2.17, Cl146 2.17", "Cl146": "Ti145 2.17"}, "bader_charges_e": {"Ti145": 2.03, "Cl146": -0.51}, "homo_lumo_gap_eV": {"r²SCAN+rVV10": 4.07, "HSE06-D3(BJ)": 5.11}}, {"state": "the path's start", "is": "a minimum", "lengths_Å": {"Ti145–N103": 2.2, "N103–H105": 1.02, "Ti145–Cl146": 2.3, "H105–Cl146": 2.85, "H105–N109": 2.36}, "stiff_vibrations_per_cm": [1574, 1584, 3403, 3498, 3537, 3613], "bonded_neighbours_Å": {"N103": "H104 1.02, H105 1.02, Al87 1.88, Ti145 2.20", "H105": "N103 1.02", "N109": "H110 1.01, H111 1.01, Al89 1.81", "Ti145": "N103 2.20, N97 2.24, Cl149 2.24, Cl148 2.25, Cl146 2.30, Cl147 2.36", "Cl146": "Ti145 2.30"}, "bader_charges_e": {"N103": -1.49, "H105": 0.4, "N109": -1.53, "Ti145": 2.13, "Cl146": -0.62, "sum over the atoms from the gas": -0.25}, "gap_eV": {"r²SCAN+rVV10": 2.13, "HSE06-D3(BJ)": 3.28}, "dipole_e_Å": -1.06, "other_bonds_since_the_reactants": "N97–Ti145 formed"}, {"state": "saddle 1", "is": "a saddle", "energy_eV": -1.1, "lengths_Å": {"Ti145–N103": 2.03, "N103–H105": 1.42, "Ti145–Cl146": 2.31, "H105–Cl146": 3.56, "H105–N109": 1.22}, "angles_deg": {"H105–N103–Ti145": 120, "Cl146–Ti145–N103": 88}, "imaginary_wavenumber_per_cm": 785, "stiff_vibrations_per_cm": [1464, 1614, 1664, 3456, 3466, 3530], "bonded_neighbours_Å": {"N103": "H104 1.02, Al87 1.83, Ti145 2.03", "H105": "N109 1.22", "N109": "H110 1.02, H111 1.02, H105 1.22, Al89 1.92", "Ti145": "N103 2.03, N97 2.36, Cl149 2.24, Cl148 2.30, Cl146 2.31, Cl147 2.42", "Cl146": "Ti145 2.31"}, "bader_charges_e": {"N103": -1.62, "H105": 0.5, "N109": -1.4, "Ti145": 2.14, "Cl146": -0.63}, "gap_eV": {"r²SCAN+rVV10": 2.51, "HSE06-D3(BJ)": 3.68}, "dipole_e_Å": -1.28, "other_bonds_since_the_reactants": "N97–Ti145 formed"}, {"state": "intermediate 1", "is": "a minimum", "energy_eV": -1.71, "lengths_Å": {"Ti145–N103": 1.92, "N103–H105": 3.18, "Ti145–Cl146": 2.47, "H105–Cl146": 5.24, "H105–N109": 1.01}, "stiff_vibrations_per_cm": [1334, 1589, 2853, 3459, 3500, 3567], "bonded_neighbours_Å": {"N103": "H104 1.02, Al87 1.80, Ti145 1.92", "H105": "N109 1.01", "N109": "H105 1.01, H111 1.02, Al89 1.84", "Ti145": "N103 1.92, N97 2.28, Cl149 2.24, Cl148 2.35, Cl147 2.41, Cl146 2.47", "Cl146": "Ti145 2.47"}, "bader_charges_e": {"N103": -1.64, "H105": 0.36, "N109": -1.52, "Ti145": 2.14, "Cl146": -0.7}, "gap_eV": {"r²SCAN+rVV10": 2.72, "HSE06-D3(BJ)": 3.92}, "dipole_e_Å": -1.45}, {"state": "saddle 2", "is": "a saddle", "energy_eV": -1.22, "lengths_Å": {"Ti145–N103": 1.89, "N103–H105": 3.43, "Ti145–Cl146": 3.34, "H105–Cl146": 4.15, "H105–N109": 1.01}, "angles_deg": {"H105–N103–Ti145": 114, "Cl146–Ti145–N103": 85}, "imaginary_wavenumber_per_cm": 46, "stiff_vibrations_per_cm": [1589, 3000, 3391, 3514, 3587], "bonded_neighbours_Å": {"N103": "H104 1.03, Al87 1.82, Ti145 1.89", "H105": "N109 1.01", "N109": "H105 1.01, H111 1.01, Al89 1.82", "Ti145": "N103 1.89, N97 2.22, Cl149 2.20, Cl147 2.28, Cl148 2.37", "Cl146": "none"}, "bader_charges_e": {"N103": -1.61, "H105": 0.37, "N109": -1.53, "Ti145": 2.1, "Cl146": -0.74}, "gap_eV": {"r²SCAN+rVV10": 3.08, "HSE06-D3(BJ)": 4.22}, "dipole_e_Å": -1.34}, {"state": "the path's end", "is": "a minimum", "energy_eV": -2.23, "lengths_Å": {"Ti145–N103": 1.8, "N103–H105": 3.32, "Ti145–Cl146": 4.48, "H105–Cl146": 2.22, "H105–N109": 1.02}, "stiff_vibrations_per_cm": [1576, 2973, 3363, 3415, 3563], "bonded_neighbours_Å": {"N103": "H104 1.05, Ti145 1.80, Al87 1.83", "H105": "N109 1.02", "N109": "H111 1.01, H105 1.02, Al89 1.80", "Ti145": "N103 1.80, N97 2.17, Cl147 2.22, Cl149 2.34, Cl148 2.38", "Cl146": "none"}, "bader_charges_e": {"N103": -1.62, "H105": 0.42, "N109": -1.58, "Ti145": 2.08, "Cl146": -0.75}, "gap_eV": {"r²SCAN+rVV10": 2.81, "HSE06-D3(BJ)": 4.0}, "dipole_e_Å": -1.18}, {"state": "the surface after the step", "is": "a minimum", "lengths_Å": {"Ti145–N103": 1.7}, "stiff_vibrations_per_cm": [1600, 3173, 3430, 3502], "bonded_neighbours_Å": {"N103": "Ti145 1.70, Al87 1.79", "N109": "H111 1.02, H104 1.02, Al89 1.84", "Ti145": "N103 1.70, N97 2.25, Cl147 2.26, Cl148 2.43, Cl149 2.45"}, "bader_charges_e": {"N103": -1.62, "N109": -1.55, "Ti145": 2.0}, "gap_eV": {"r²SCAN+rVV10": 3.43, "HSE06-D3(BJ)": 4.36}, "band_edges_from_the_vacuum_eV": {"r²SCAN+rVV10": {"highest_filled": -7.05, "lowest_empty": -3.63}, "HSE06-D3(BJ)": {"highest_filled": -7.68, "lowest_empty": -3.32}}, "dipole_e_Å": -1.18}, {"state": "the leaving gas", "is": "a molecule of HCl", "lengths_Å": {"H105–Cl146": 1.28}, "stiff_vibrations_per_cm": [2970], "bonded_neighbours_Å": {"H105": "Cl146 1.28", "Cl146": "H105 1.28"}, "bader_charges_e": {"H105": 0.29, "Cl146": -0.29}, "homo_lumo_gap_eV": {"r²SCAN+rVV10": 7.77, "HSE06-D3(BJ)": 8.29}}]}, "structures": {"about": "Positions in Å of the reacting groups and the atoms that hold them, with the vacuum along +z. The slab is periodic in its plane, so two bonded atoms may be printed a cell apart. The minima and saddles are r²SCAN+rVV10's.", "the path's start": "Al87 0.60 8.75 17.51; Al89 3.32 10.23 17.56; N97 -2.00 7.04 19.36; N103 0.80 8.37 19.34; H104 1.58 7.74 19.51; H105 1.16 9.24 19.74; N109 3.39 9.90 19.34; H110 3.58 9.06 19.87; H111 3.34 10.66 20.01; Ti145 -0.55 7.68 20.94; Cl146 -1.47 9.77 20.69; Cl147 0.39 5.57 20.45; Cl148 -2.08 6.90 22.39; Cl149 1.07 8.23 22.39", "saddle 1": "Al87 0.61 8.74 17.53; Al89 3.31 10.25 17.51; N97 -1.87 7.15 19.37; N103 1.01 8.39 19.28; H104 1.63 7.58 19.39; H105 2.10 9.28 19.47; N109 3.16 9.88 19.38; H110 3.84 9.32 19.88; H111 3.05 10.72 19.96; Ti145 -0.19 7.90 20.85; Cl146 -1.20 9.97 20.59; Cl147 0.49 5.61 20.47; Cl148 -1.76 7.20 22.37; Cl149 1.42 8.38 22.32", "saddle 2": "Al87 0.57 8.74 17.54; Al89 3.31 10.23 17.57; N97 -1.85 6.87 19.25; N103 0.58 8.22 19.28; H104 1.32 8.70 19.81; H105 3.82 9.19 19.89; N109 3.50 10.00 19.37; H110 5.09 11.16 19.66; H111 2.89 10.51 20.00; Ti145 -0.19 7.21 20.69; Cl146 -2.65 9.47 20.59; Cl147 1.63 5.83 20.81; Cl148 -1.45 5.48 21.72; Cl149 0.18 8.53 22.41", "the path's end": "Al87 0.62 8.75 17.49; Al89 3.31 10.25 17.56; N97 -1.93 7.04 19.37; N103 0.97 8.24 19.21; H104 1.85 8.73 19.51; H105 4.02 9.41 19.87; N109 3.35 9.97 19.34; H110 5.61 11.82 19.93; H111 2.94 10.65 19.97; Ti145 -0.21 7.77 20.48; Cl146 -4.66 8.33 20.34; Cl147 0.76 8.12 22.45; Cl148 0.17 5.42 20.63; Cl149 -1.44 9.75 20.55"}, "notes_on_the_results": {"doubts": ["By intermediate 1, N109–H110 parted too. The equation doesn't show that, and the energies include it.", "By the surface after the step, N103–H104 parted too. The equation doesn't show that, and the energies include it."]}, "run_times": ["search for the step's paths with the learned potential PET-MAD and D3(BJ) (149 atoms): 9,157 s on 16 vCPUs (AMD EPYC).", "first guesses at the step's saddles with the learned potential PET-MAD and D3(BJ) (149 atoms): 703 s on 16 vCPUs (AMD EPYC).", "searches for saddles and their ends with a learned potential, and not DFT, 3 runs (149 atoms): 22 to 773 s each on one shared H100.", "turning groups about their bonds, with no energies: 5 s on 4 vCPUs (AMD EPYC).", "relaxations with a learned potential, and not DFT, 2 runs (147 to 149 atoms): 43 to 72 s each on one shared H100.", "checks of the proposed structures with the learned potential PET-MAD and D3(BJ), 2 runs (149 atoms): 47 to 399 s each on 8 vCPUs (AMD EPYC, Intel Xeon).", "r²SCAN+rVV10 relaxation in our DFT code, with the learned potential PET-MAD choosing the steps, 10 runs (144 to 149 atoms): 45 to 209 s each on 16 vCPUs (AMD EPYC, Intel Xeon).", "r²SCAN+rVV10 single point in our DFT code, with a search for lower electronic states, 15 runs (144 to 149 atoms): 32 to 160 s each on 16 vCPUs (AMD EPYC, Intel Xeon).", "r²SCAN+rVV10 relaxation of a molecule in our DFT code, with the learned potential PET-MAD choosing the steps, 2 runs (2 to 5 atoms): 15 to 17 s each on 8 vCPUs (AMD EPYC).", "r²SCAN+rVV10 single point of a molecule in our DFT code, with a search for lower electronic states, 2 runs (2 to 5 atoms): 21 to 28 s each on 8 vCPUs (AMD EPYC).", "r²SCAN+rVV10 search for saddles and their ends in our DFT code, with the learned potential PET-MAD choosing the steps (149 atoms): 3,263 s on 16 vCPUs (Intel Xeon).", "search for the lowest product with the learned potential PET-MAD and D3(BJ) (149 atoms): 794 s on 16 vCPUs (AMD EPYC).", "rev-vdW-DF2 single point of a molecule in our DFT code, with a search for lower electronic states, 2 runs (2 to 5 atoms): 15 to 16 s each on 8 vCPUs (AMD EPYC).", "RPBE single point of a molecule in our DFT code, with a search for lower electronic states, 2 runs (2 to 5 atoms): 8 to 10 s each on 8 vCPUs (AMD EPYC).", "HSE06-D3(BJ) single point of a molecule in our DFT code, with a search for lower electronic states, 2 runs (2 to 5 atoms): 16 to 17 s each on 8 vCPUs (AMD EPYC).", "ωB97M-V single point of a molecule in our DFT code, with a search for lower electronic states, 2 runs (2 to 5 atoms): 41 to 65 s each on 8 vCPUs (AMD EPYC, Intel Xeon).", "rev-vdW-DF2 single point in our DFT code, with a search for lower electronic states (144 atoms): 37 s on 16 vCPUs (AMD EPYC).", "RPBE single point in our DFT code, with a search for lower electronic states (144 atoms): 17 s on 16 vCPUs (AMD EPYC).", "HSE06-D3(BJ) single point in our DFT code, with a search for lower electronic states (144 atoms): 16 s on one H200.", "ωB97M-V single point in our DFT code, with a search for lower electronic states (144 atoms): 23 s on one H200.", "rev-vdW-DF2 single points on 6 structures in our DFT code, with a search for lower electronic states (149 atoms): 270 s on 16 vCPUs (AMD EPYC).", "RPBE single points on 6 structures in our DFT code, with a search for lower electronic states (149 atoms): 278 s on 16 vCPUs (Intel Xeon).", "HSE06-D3(BJ) single points on 6 structures in our DFT code, with a search for lower electronic states (149 atoms): 818 s on 16 vCPUs (AMD EPYC).", "ωB97M-V single points on 6 structures in our DFT code, with a search for lower electronic states (149 atoms): 7,091 s on 16 vCPUs (Intel Xeon).", "r²SCAN+rVV10 force constants by finite differences in our DFT code, 7 runs (144 to 149 atoms): 197 to 987 s each on 16 vCPUs (AMD EPYC, Intel Xeon).", "r²SCAN+rVV10 force constants by finite differences in our DFT code, 2 runs (2 to 5 atoms): 35 to 82 s each on 8 vCPUs (AMD EPYC)."]}